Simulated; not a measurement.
{"material": "amorphous Hf₅₆La₄₄ oxide", "nominal_atomic_percent": {"Hf": 20.14, "La": 15.83, "O": 64.03}, "how_its_cells_were_made": "The learned potential PET-MAD-S 1.6 cooled 6 melts of about 101 atoms (starting temperature 4300 to 4500 K) at 95 to 98 K/ps, with its pressure corrected to DFT's, to 45% of their starting temperature, and then to 300 K in a few ps. VASP, in r²SCAN+rVV10 without spin, then relaxed each glass's atoms and volume at 0 K. Springs kept the hot anions from pairing. So fast a quench leaves more disorder than a real glass has, and the composition may really crystallise or unmix.", "cell": "Number 6 of 6. One cell's values scatter about the glass's.", "atoms_in_the_cell": {"Hf": 21, "La": 16, "O": 66}, "structure": {"method": "A learned potential's quench, last relaxed in r²SCAN+rVV10 by our DFT code.", "cubic_cell_side_angstrom": 11.283, "positions_angstrom": {"Hf": [[8.19, 2.86, 0.38], [9.71, 1.73, 3.3], [9.78, 5.15, 2.74], [0.04, 4.04, 5.74], [5.9, 1.36, 3.81], [3.21, 6.81, 2.01], [7.84, 7.71, 4.26], [10.75, 9.57, 9.45], [6.44, 7.09, 7.08], [11.06, 0.73, 7.03], [1.43, 3.53, 2.34], [2.96, 7.64, 10.05], [0.04, 8.57, 1.25], [8.15, 1.11, 9.15], [8.67, 7.01, 10.13], [6.53, 4.8, 2.27], [2.34, 1.29, 4.25], [4.08, 2.59, 0.7], [9.55, 4.05, 8.95], [1.2, 6.79, 4.38], [6.04, 8.04, 1.09]], "La": [[0.03, 9.97, 4.34], [2.37, 10.23, 7.85], [8.05, 10.68, 1.15], [10.28, 7.29, 6.95], [5.21, 2.17, 7.45], [0.52, 5.48, 10.96], [4.2, 9.16, 4.67], [3.53, 10.58, 1.08], [7.69, 4.11, 5.8], [5.71, 5.18, 10.09], [7.76, 10.86, 6.01], [5.82, 9.64, 9.28], [3.19, 6.23, 7.19], [0.13, 1.17, 11.18], [3.96, 4.28, 4.62], [2.27, 2.88, 8.88]], "O": [[5.61, 5.29, 6.39], [6.58, 0.31, 8.21], [6.8, 9.02, 7.3], [10.18, 9.84, 2.23], [9.26, 8.37, 8.69], [6.13, 3.56, 0.74], [3.7, 8.67, 6.84], [1.26, 8.37, 9.05], [1.73, 5.49, 2.7], [7.21, 1.23, 11.0], [8.35, 3.67, 2.22], [4.45, 3.21, 9.99], [7.84, 0.87, 3.23], [9.33, 10.91, 10.13], [6.05, 3.53, 3.82], [3.58, 9.55, 9.97], [9.16, 0.98, 7.44], [7.94, 5.83, 3.46], [9.17, 8.95, 5.03], [7.41, 6.25, 8.71], [6.86, 1.87, 5.68], [10.96, 9.97, 7.38], [7.62, 3.11, 8.45], [1.43, 0.27, 5.75], [4.31, 8.43, 2.34], [10.9, 3.93, 1.51], [9.48, 2.33, 10.14], [0.58, 0.53, 8.93], [3.21, 6.71, 4.51], [5.81, 10.82, 4.62], [8.56, 4.71, 10.68], [6.9, 6.2, 0.8], [10.4, 6.67, 1.69], [4.85, 7.15, 8.77], [0.64, 10.12, 0.02], [0.47, 2.62, 7.03], [9.73, 4.49, 6.95], [10.28, 8.09, 10.9], [10.07, 0.63, 4.96], [4.13, 1.79, 5.0], [10.25, 5.96, 9.17], [1.1, 5.66, 6.24], [0.83, 8.26, 5.62], [5.06, 1.13, 1.9], [2.45, 5.78, 9.39], [4.63, 5.45, 2.48], [7.33, 8.42, 10.76], [9.85, 3.46, 4.33], [2.72, 10.86, 3.37], [6.07, 7.78, 5.04], [0.18, 3.63, 9.66], [3.51, 0.92, 8.1], [10.66, 5.85, 4.41], [3.23, 2.71, 2.68], [3.4, 3.86, 7.08], [2.33, 3.85, 0.54], [7.32, 8.6, 2.51], [9.48, 1.42, 1.28], [4.37, 6.94, 0.21], [5.69, 9.96, 0.51], [1.31, 8.22, 2.91], [8.15, 6.6, 6.07], [0.56, 1.59, 2.82], [1.56, 3.37, 4.49], [1.87, 7.45, 0.49], [2.8, 1.23, 0.05]]}}, "density": {"method": "The volume that VASP's r²SCAN+rVV10 gave after the learned potential's quench.", "known_error": "It was 4% from the measured density (root mean square) in 45 oxide glasses and dense films.", "g_per_cm3": 8.12}, "thermal_conductivity": {"method": "Calculated by the harmonic theory of Allen and Feldman, in r²SCAN+rVV10 without spin, by our plane-wave PAW DFT code. That relaxed the cell's atoms again at its volume, to 0.003 eV/Å, and found its force constants by perturbation theory, at 500 eV and Γ. They were interpolated to 4×4×4 wavevectors, with the long-ranged forces of the Born charges. A mode's diffusivity sums its couplings to the others by the heat flux, and we gave that sum's delta function a Gaussian's standard deviation of 0.92 meV, which is four spacings of the lower half of the modes. The modes have Bose–Einstein statistics, and the structure is frozen at every temperature. Anharmonicity, the long free paths of sound waves, any electrons' heat and a film's interfaces are left out.", "known_error": "It usually reads low, and it failed its check on films. For about 55 bulk oxide glasses at room temperature, it gave a median 0.8 of the measured value, and 0.65 to 1.1 for eight in ten. About a quarter of those were measured as diffusivities, which we multiplied by our own heat capacities. For 19 oxide and nitride films the median was 0.8 too, but that range was 0.5 to 1.6, and it predicted the changes between one laboratory's films no better than assuming none. In–Zn and In–Ga–Zn oxides read 0.45 to 0.75, and no oxide of Hf or Zr could be checked. Other temperatures are nearly unchecked, and the cold values can be much lower still, as Si₃N₄'s was at 100 K.", "cautions": ["Some of these results are doubtful; see the notes after them."], "at_300_k_w_per_m_k": 0.82, "along_x_y_and_z_at_300_k_w_per_m_k": [0.826, 0.838, 0.796], "by_temperature_w_per_m_k": {"100 K": 0.457, "150 K": 0.6, "200 K": 0.701, "250 K": 0.772, "300 K": 0.82, "400 K": 0.879, "500 K": 0.91, "600 K": 0.929}, "notes_on_the_results": {"cautions": ["In this cell, some interpolated modes away from Γ are imaginary, and are left out."]}}, "dielectric_response": {"method": "Perturbation theory in r²SCAN+rVV10 by our DFT code, on a shifted 2×2×2 mesh, with the ions' part from the harmonic modes at Γ. One soft mode can dominate that part in a cell.", "known_error": "These weren't themselves checked against measurements. In 356 oxide cells both constants were a median 2% above those of a method in VASP, whose static constant erred by about 25% against measured oxides. That one was 1.6 to 1.8 times too high for five of nine films with much La or Zr, and only 0.4 to 0.6 of the four highest measured constants, those of Nb₂O₅, SrTa₂O₆, LaLuO₃ and a bismuth borate.", "electronic_dielectric_constant": 4.39, "static_dielectric_constant": 37.1, "mean_born_charges_e": {"Hf": 4.9, "La": 4.24, "O": -2.59}}, "run_times": ["r²SCAN+rVV10 relaxation, perturbation theory with a field and Allen–Feldman sums in our DFT code (103 atoms): 869 s on 16 vCPUs (AMD EPYC)."]}